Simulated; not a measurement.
{"material": "amorphous SiO₂/largely crystalline HfO₂ with an oxide layer of 75% Nb and 25% Al", "family": "dipole layers between amorphous silica and largely crystalline hafnia", "design": {"dopant": "Nb", "codopant": "Al", "share": 25}, "added_cations_1e14_per_cm2": {"Al": 1.81, "Nb": 5.44}, "method": "Learned potentials made this structure. NEP89 quenched the two films, and PET-MAD relaxed them, and then, with every mass set to 25 u, melted the middle of the stack at 5000 K, held it at 3200 K for 4.5 ps, cooled it to 1400 K in 9 ps and then to 100 K, and relaxed it. r²SCAN at 500 eV (PAW, Γ point, dipole correction) then relaxed it for up to 12 steps, towards 0.12 eV/Å. Atoms tagged 0 stayed where the potentials put them, and those tagged 2 moved as one body. The undoped stacks' and crystalline oxides' values were calculated beforehand in the DFT code, with the same PAW files. A threshold shift is the vacuum step of a blank, which is the same stack with a layer of HfO₂, less this stack's.", "check_against_measurements": "This method missed its check: for six elements, differences between mean shifts were 0.32 V off, where 0.25 was allowed and predicting no change gives 0.44. That supports a large change's direction, and not its size. The other quantities are unchecked. Measured with Al alone, in other stacks: +40 mV for each 10¹⁴/cm² (Suarez-Segovia et al., IEEE Electron Device Letters), and +0.12 V for 0.56 nm of its oxide (Zheng et al., IEEE Transactions on Electron Devices, 2022). No measured shift was compared for Nb.", "limits": "There is no silicon channel, gate metal or fixed charge, and the layer was put at the interface by hand. The potentials have no explicit long-range electrostatics. PET-MAD's energies favour large dipoles more than r²SCAN's do, so it probably exaggerates differences between layers. The slab's free faces can set its gap. The melt's height is fixed by an assumed volume for each oxide, which the added thickness mostly repeats.", "note": "This is one small glass. Its step scatters from glass to glass by 0.6 to 1.2 V, depending on the layer, so only the mean of many is a prediction. A state's shares are as the DFT code divides it among the atoms, and another division would give other shares.", "zero_of_the_shifts": "The blank only adds HfO₂ to HfO₂, which should shift nothing, yet its vacuum step lies 0.26 ± 0.05 V from that of the stack with no layer, for an unknown cause. So the zero of these shifts is unsure by about that much, and those from the blank were mostly more negative than the measured ones. This layer's mean shift is negative from the blank and positive from the stack with no layer, so the calculation doesn't show which way it moves a threshold.", "threshold_shift_of_all_cells_V": {"mean": -0.023, "standard_error": 0.067, "cells": 127, "mean_from_the_stack_with_no_layer": 0.238}, "r2SCAN": {"vacuum_step_hafnia_less_silica_eV": -2.068, "slab_gap_eV": 3.424, "highest_filled_state_shares": {"O": 0.93, "Si": 0.0, "Hf": 0.06, "Nb": 0.0, "Al": 0.01}, "lowest_empty_state_shares": {"O": 0.32, "Si": 0.02, "Hf": 0.0, "Nb": 0.65, "Al": 0.0}, "threshold_shift_V": 0.729, "largest_force_left_eV_per_angstrom": 0.046, "dopants": {"Al": {"effective_coordination_number": 3.77, "oxygen_bond_angstrom": 1.757, "share_of_its_oxygens_on_Si": 0.14, "share_of_its_oxygens_on_Hf": 0.57}, "Nb": {"effective_coordination_number": 4.32, "oxygen_bond_angstrom": 1.892, "share_of_its_oxygens_on_Si": 0.56, "share_of_its_oxygens_on_Hf": 0.24}}, "Si_O_Si_bridges": 39, "oxygens_on_one_Si": 18, "O_O_bonds": 0}, "structure_from_the_learned_potentials": {"cell_angstrom": [10.5, 10.5, 30.0], "elements": "O Si O O O O Si O O O Si O O O Si O O Si O Si O Si O O O Si O Si Si O Si Si O O O O Si O O O O O Si O O O O O Si Si Si Si O O O O O O O O Si O O Si Si Si O O Si O Si O Hf O O O Hf Hf Hf O O O Hf Hf O O O Hf Hf O O Hf O O O O Hf O O Hf Hf Hf O O O O O O Hf O Hf O O O O O Hf O Hf Hf O Hf O Hf O O O O O O Hf O Hf O O O O O Hf Hf O O O O O O O O O O O O O Nb O O O O O O Nb Nb Al O O Nb Nb Al O Nb", "tags": "10101111011001011011101010001011110111000010000100101010010000010110110022222221112212211212111112211222112221112121212121212121221122121211121111111111111111111111111111", "positions_angstrom": [[0.202, 3.457, 14.242], [9.276, 6.598, 9.059], [1.088, 10.368, 10.288], [2.996, 5.014, 5.342], [6.829, 10.475, 11.301], [9.677, 9.113, 11.273], [1.987, 6.076, 12.13], [8.292, 2.423, 13.487], [1.563, 6.036, 7.073], [9.025, 6.537, 10.663], [10.338, 0.092, 11.313], [9.256, 2.443, 7.627], [2.486, 1.594, 9.066], [3.286, 0.723, 11.442], [8.118, 1.306, 7.516], [9.913, 4.065, 11.492], [5.821, 4.929, 12.516], [5.619, 5.34, 8.613], [1.58, 2.672, 11.239], [2.632, 0.295, 10.018], [8.476, 7.704, 12.914], [3.418, 9.474, 7.596], [2.609, 2.302, 13.563], [8.483, 7.932, 8.541], [4.208, 3.138, 11.564], [4.455, 5.193, 6.045], [5.246, 6.572, 5.683], [1.819, 4.564, 6.41], [5.623, 3.857, 11.305], [4.248, 5.209, 7.703], [2.954, 2.228, 11.984], [0.788, 3.88, 10.542], [2.027, 5.166, 13.475], [7.144, 9.445, 16.818], [0.328, 7.123, 9.006], [5.96, 7.598, 11.905], [8.352, 1.106, 14.506], [1.666, 5.214, 10.78], [0.644, 3.569, 8.914], [4.739, 2.2, 7.759], [10.146, 8.079, 6.631], [4.772, 8.794, 7.02], [9.658, 7.573, 11.8], [6.522, 4.073, 8.094], [7.016, 1.912, 6.482], [3.622, 9.763, 9.199], [6.17, 6.789, 8.141], [8.208, 10.302, 13.628], [5.922, 2.996, 7.003], [5.887, 7.631, 6.768], [7.508, 1.272, 10.56], [8.675, 8.676, 7.115], [9.144, 1.143, 10.847], [8.685, 10.321, 7.164], [0.429, 0.578, 12.77], [0.257, 4.085, 6.306], [2.465, 3.141, 6.931], [9.336, 0.314, 18.695], [2.119, 8.528, 7.449], [7.323, 1.287, 8.93], [10.026, 3.853, 7.76], [3.101, 0.407, 6.863], [5.366, 3.873, 5.743], [5.062, 6.414, 12.582], [0.922, 7.451, 7.512], [7.297, 8.002, 17.537], [5.418, 4.997, 10.144], [9.201, 5.213, 8.16], [7.885, 5.501, 16.071], [3.538, 6.552, 11.952], [3.167, 1.871, 7.611], [7.318, 8.254, 6.277], [9.74, 2.346, 23.128], [8.386, 9.35, 24.589], [3.135, 5.846, 24.599], [8.385, 5.845, 24.59], [9.753, 5.845, 23.122], [7.084, 4.093, 24.228], [9.753, 9.347, 23.12], [1.822, 5.356, 20.717], [1.846, 2.775, 20.505], [8.634, 4.219, 19.754], [1.838, 7.595, 24.229], [7.09, 7.596, 24.22], [4.458, 5.762, 21.071], [8.327, 0.61, 22.638], [5.936, 2.348, 24.657], [4.977, 3.911, 17.317], [8.355, 7.725, 20.458], [3.077, 4.088, 22.648], [5.571, 3.942, 19.336], [1.831, 0.598, 24.236], [7.221, 6.993, 16.274], [6.992, 2.006, 20.806], [9.962, 6.327, 20.899], [6.926, 6.337, 20.697], [5.136, 7.541, 20.305], [0.683, 2.346, 24.658], [5.606, 4.093, 22.844], [5.554, 0.585, 20.301], [3.474, 4.101, 20.262], [4.501, 5.846, 23.126], [0.357, 4.093, 22.845], [5.945, 5.851, 24.648], [1.399, 0.91, 18.639], [7.085, 9.567, 20.52], [3.089, 7.598, 22.644], [5.605, 0.6, 22.844], [4.489, 2.347, 23.135], [3.943, 4.387, 15.591], [2.456, 0.882, 20.461], [9.8, 2.2, 21.044], [5.946, 9.344, 24.65], [6.49, 0.89, 18.534], [5.616, 7.598, 22.832], [1.878, 2.465, 16.035], [7.084, 0.599, 24.227], [6.049, 7.78, 18.572], [4.5, 9.348, 23.128], [2.813, 0.757, 17.126], [3.127, 2.349, 24.617], [1.491, 7.255, 20.702], [8.328, 4.087, 22.64], [0.105, 4.034, 20.306], [0.694, 5.849, 24.652], [1.562, 9.447, 20.406], [3.134, 9.349, 24.6], [6.794, 2.722, 11.06], [0.357, 0.6, 22.845], [3.076, 0.61, 22.649], [7.025, 4.143, 20.664], [4.55, 9.382, 21.05], [1.832, 4.093, 24.235], [8.377, 2.348, 24.608], [3.256, 7.478, 19.52], [0.368, 7.597, 22.835], [0.923, 7.184, 18.558], [8.34, 7.598, 22.635], [8.564, 0.68, 20.439], [0.387, 9.636, 18.747], [9.622, 9.31, 20.955], [0.693, 9.343, 24.651], [4.276, 2.154, 21.019], [0.522, 4.259, 18.509], [3.329, 4.387, 18.35], [5.008, 6.674, 14.175], [1.94, 0.08, 15.34], [8.663, 7.977, 18.469], [4.456, 10.012, 16.375], [1.955, 9.295, 17.489], [9.244, 5.595, 16.88], [3.857, 0.537, 19.072], [0.658, 7.073, 12.256], [6.058, 0.488, 16.787], [6.764, 4.458, 16.58], [2.9, 8.458, 14.191], [1.443, 5.533, 16.227], [8.344, 5.154, 14.476], [5.833, 9.226, 14.028], [4.605, 1.981, 16.935], [1.043, 1.325, 14.463], [9.257, 3.974, 13.318], [2.605, 7.7, 17.878], [7.109, 1.386, 15.515], [9.786, 1.133, 15.252], [2.204, 4.259, 15.162], [7.026, 9.051, 12.664], [0.296, 5.663, 17.567], [3.77, 7.288, 16.689], [4.312, 8.187, 15.105]]}, "structure_after_r2SCAN": {"cell_angstrom": [10.5, 10.5, 30.0], "elements": "O Si O O O O Si O O O Si O O O Si O O Si O Si O Si O O O Si O Si Si O Si Si O O O O Si O O O O O Si O O O O O Si Si Si Si O O O O O O O O Si O O Si Si Si O O Si O Si O Hf O O O Hf Hf Hf O O O Hf Hf O O O Hf Hf O O Hf O O O O Hf O O Hf Hf Hf O O O O O O Hf O Hf O O O O O Hf O Hf Hf O Hf O Hf O O O O O O Hf O Hf O O O O O Hf Hf O O O O O O O O O O O O O Nb O O O O O O Nb Nb Al O O Nb Nb Al O Nb", "tags": "10101111011001011011101010001011110111000010000100101010010000010110110022222221112212211212111112211222112221112121212121212121221122121211121111111111111111111111111111", "positions_angstrom": [[0.23, 3.297, 14.171], [9.276, 6.598, 9.059], [1.066, 10.33, 10.217], [2.996, 5.014, 5.342], [6.839, 10.424, 11.274], [9.681, 9.042, 11.257], [2.021, 6.03, 12.092], [8.32, 2.268, 13.41], [1.563, 6.036, 7.073], [9.032, 6.496, 10.653], [10.331, 0.022, 11.259], [9.256, 2.443, 7.627], [2.486, 1.594, 9.066], [3.244, 0.671, 11.434], [8.118, 1.306, 7.516], [9.923, 4.015, 11.424], [5.867, 4.85, 12.475], [5.619, 5.34, 8.613], [1.598, 2.669, 11.234], [2.609, 0.275, 9.997], [8.486, 7.616, 12.905], [3.418, 9.474, 7.596], [2.626, 2.222, 13.543], [8.483, 7.932, 8.541], [4.23, 3.065, 11.54], [4.455, 5.193, 6.045], [5.246, 6.572, 5.683], [1.819, 4.564, 6.41], [5.638, 3.791, 11.272], [4.248, 5.209, 7.703], [2.96, 2.184, 11.958], [0.816, 3.87, 10.517], [2.06, 5.034, 13.375], [7.126, 9.223, 16.674], [0.328, 7.123, 9.006], [6.008, 7.509, 11.798], [8.383, 0.973, 14.444], [1.686, 5.208, 10.722], [0.644, 3.569, 8.914], [4.739, 2.2, 7.759], [10.146, 8.079, 6.631], [4.772, 8.794, 7.02], [9.672, 7.506, 11.805], [6.522, 4.073, 8.094], [7.016, 1.912, 6.482], [3.622, 9.763, 9.199], [6.17, 6.789, 8.141], [8.259, 10.156, 13.59], [5.922, 2.996, 7.003], [5.887, 7.631, 6.768], [7.516, 1.223, 10.55], [8.675, 8.676, 7.115], [9.151, 1.082, 10.811], [8.685, 10.321, 7.164], [0.442, 0.505, 12.704], [0.257, 4.085, 6.306], [2.465, 3.141, 6.931], [9.394, 0.031, 18.526], [2.119, 8.528, 7.449], [7.323, 1.287, 8.93], [10.026, 3.853, 7.76], [3.101, 0.407, 6.863], [5.366, 3.873, 5.743], [5.118, 6.337, 12.5], [0.922, 7.451, 7.512], [7.397, 7.795, 17.379], [5.394, 4.948, 10.129], [9.201, 5.213, 8.16], [7.953, 5.292, 15.952], [3.578, 6.487, 11.909], [3.167, 1.871, 7.611], [7.318, 8.254, 6.277], [9.805, 2.024, 22.942], [8.45, 9.027, 24.402], [3.2, 5.523, 24.412], [8.45, 5.523, 24.404], [9.818, 5.522, 22.935], [7.148, 3.771, 24.041], [9.818, 9.025, 22.934], [1.884, 5.048, 20.564], [1.916, 2.474, 20.312], [8.698, 3.871, 19.582], [1.903, 7.273, 24.042], [7.155, 7.274, 24.034], [4.531, 5.446, 20.893], [8.392, 0.287, 22.452], [6.0, 2.026, 24.47], [5.02, 3.705, 17.154], [8.393, 7.424, 20.266], [3.142, 3.766, 22.461], [5.625, 3.614, 19.163], [1.895, 0.275, 24.049], [7.353, 6.801, 16.118], [7.043, 1.703, 20.673], [10.013, 6.014, 20.716], [7.0, 6.007, 20.532], [5.2, 7.231, 20.137], [0.748, 2.024, 24.472], [5.671, 3.771, 22.657], [5.597, 0.29, 20.151], [3.538, 3.803, 20.081], [4.566, 5.524, 22.94], [0.422, 3.771, 22.659], [6.01, 5.529, 24.462], [1.423, 0.604, 18.509], [7.143, 9.242, 20.363], [3.154, 7.276, 22.458], [5.67, 0.278, 22.658], [4.553, 2.025, 22.949], [4.017, 4.161, 15.411], [2.487, 0.562, 20.298], [9.879, 1.862, 20.864], [6.011, 9.022, 24.464], [6.556, 0.61, 18.416], [5.68, 7.275, 22.646], [1.919, 2.273, 15.96], [7.148, 0.276, 24.041], [6.202, 7.477, 18.452], [4.565, 9.025, 22.942], [2.82, 0.514, 17.004], [3.191, 2.026, 24.43], [1.564, 6.948, 20.543], [8.392, 3.765, 22.453], [0.173, 3.719, 20.124], [0.758, 5.527, 24.466], [1.608, 9.129, 20.248], [3.199, 9.027, 24.414], [6.82, 2.672, 11.05], [0.422, 0.278, 22.658], [3.14, 0.287, 22.463], [7.089, 3.824, 20.486], [4.604, 9.067, 20.873], [1.897, 3.771, 24.048], [8.442, 2.026, 24.421], [3.328, 7.179, 19.358], [0.432, 7.274, 22.649], [0.982, 6.885, 18.424], [8.405, 7.276, 22.448], [8.606, 0.382, 20.253], [0.403, 9.3, 18.592], [9.68, 8.999, 20.767], [0.758, 9.021, 24.465], [4.332, 1.842, 20.85], [0.614, 3.962, 18.343], [3.399, 4.232, 18.193], [5.109, 6.59, 14.091], [1.921, -0.125, 15.239], [8.784, 7.785, 18.282], [4.459, 9.822, 16.244], [1.998, 9.003, 17.352], [9.3, 5.305, 16.786], [3.9, 0.242, 18.922], [0.68, 7.011, 12.25], [6.071, 0.29, 16.661], [6.805, 4.278, 16.45], [2.901, 8.246, 14.102], [1.524, 5.319, 16.107], [8.389, 5.001, 14.36], [5.821, 9.166, 13.932], [4.633, 1.763, 16.838], [1.042, 1.178, 14.415], [9.294, 3.816, 13.23], [2.655, 7.407, 17.72], [7.134, 1.239, 15.448], [9.802, 1.009, 15.218], [2.269, 4.048, 15.013], [7.039, 8.965, 12.6], [0.366, 5.379, 17.429], [3.866, 7.064, 16.565], [4.333, 8.058, 15.009]]}, "run_times": ["melt and quench of 2 cells with the learned potential PET-MAD, 64 runs (170 atoms): 2,141 to 6,332 s each on 4 vCPUs (AMD EPYC, Intel Xeon).", "r²SCAN relaxation, 128 runs (170 atoms): 119 to 1,205 s each on 16 vCPUs (AMD EPYC, Intel Xeon).", "HSE06 single point, 4 runs (170 atoms): 407 to 812 s each on 16 vCPUs (AMD EPYC)."]}